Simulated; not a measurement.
{"formula": "Ca2MgPtAl3Ge2", "space_group": "Amm2", "property": "relaxed structure and formation energy", "method": {"name": "r²SCAN", "program": "dft", "known_error": "On alloys and other crystals with few anions or none in our tests, it missed measured formation enthalpies by 0.05 eV per atom and volumes by 1.5% on average. Its competing phases and elements may have used any of our builds. Put on one zero, their energies agreed within 0.13 meV per atom in nine of ten, but about one magnetic run in fifty ended in another state."}, "notes": ["A learned potential took the relaxation's first steps, and DFT finished it. No distortion of lower symmetry was looked for, except any that an order of spins or orbitals brings, so the crystal may be unstable against one.", "The values with spin–orbit coupling rest on a further run, with no atom moved. All the others leave it out.", "The hull is built from a list of measured and predicted phases of these elements, in the same method. Most of those were relaxed by a learned potential and then loosely by DFT, which in a few left the potential's cell as it was.", "In our tests the cohesive energies of 22 transition metals missed by 0.4 eV per atom on average, and a compound carries its elements' errors in proportion.", "The states at the Fermi level are averaged over about 0.1 eV.", "A label such as Al1 counts that element's sites, in the structure's order.", "Our list of phases has no other structure of this formula, so none was compared."], "structure": {"cell": {"a": 4.235, "b": 11.741, "c": 6.965}, "sites": [["Ca", "4d", 0, 0.2133, 0], ["Mg", "2a", 0, 0, 0.3794], ["Pt", "2a", 0, 0, 0.7698], ["Al", "2b", 0.5, 0, 0.0171], ["Al", "4e", 0.5, 0.1162, 0.6668], ["Ge", "4e", 0.5, 0.1586, 0.2849]], "relaxed_in": "r²SCAN", "before_relaxation": {"source": "a calculated one from the Open Quantum Materials Database", "space_group": "Amm2", "cell": {"a": 4.247, "b": 11.813, "c": 7.02}, "sites": [["Ca", "4d", 0, 0.2131, 0], ["Mg", "2a", 0, 0, 0.3771], ["Pt", "2a", 0, 0, 0.7678], ["Al", "2b", 0.5, 0, 0.0162], ["Al", "4e", 0.5, 0.1167, 0.6661], ["Ge", "4e", 0.5, 0.159, 0.2844]]}}, "values": {"formation_energy_eV_per_atom": -0.715, "energy_above_hull_meV_per_atom": 34, "cohesive_energy_eV_per_atom": 4.06, "band_gap_eV": 0.0, "states_at_fermi_level_per_eV_per_atom": 0.29, "unenhanced_sommerfeld_coefficient_mJ_per_K2_per_mol_of_atoms": 0.68, "density_g_per_cm3": 5.04, "volume_Å3_per_atom": 19.24, "magnetic_order": "none", "formation_energy_with_spin_orbit_eV_per_atom": -0.713, "band_gap_with_spin_orbit_eV": 0.0, "states_at_fermi_level_with_spin_orbit_per_eV_per_atom": 0.3, "dimensions_of_bonding": 3, "is_polar": true, "nearest_neighbours_Å": {"Pt–Al": 2.62, "Al–Ge": 2.64, "Mg–Pt": 2.72, "Ca–Ge": 2.97}, "neighbours": {"Ca": "4 Ge (2 at 2.97 and 2 at 3.00 Å), 1 Pt at 2.97 Å, 6 Al (2 at 3.14, 2 at 3.28 and 2 at 3.34 Å), 2 Mg at 3.47 and 3.64 Å and 2 Ca at 3.59 Å", "Mg": "1 Pt at 2.72 Å, 4 Ge at 2.90 Å, 6 Al (4 at 3.22 and 2 at 3.29 Å) and 4 Ca (2 at 3.47 and 2 at 3.64 Å)", "Pt": "6 Al (4 at 2.62 and 2 at 2.73 Å), 1 Mg at 2.72 Å and 2 Ca at 2.97 Å", "Al1": "2 Ge at 2.64 Å, 2 Pt at 2.73 Å, 2 Al at 2.80 Å, 4 Ca at 3.28 Å and 2 Mg at 3.29 Å", "Al2": "2 Pt at 2.62 Å, 2 Ge at 2.71 and 2.77 Å, 2 Al at 2.73 and 2.80 Å, 4 Ca (2 at 3.14 and 2 at 3.34 Å) and 2 Mg at 3.22 Å", "Ge": "3 Al (1 at 2.64, 1 at 2.71 and 1 at 2.77 Å), 2 Mg at 2.90 Å and 4 Ca (2 at 2.97 and 2 at 3.00 Å)"}, "shortest_distances_of_other_pairs_Å": {"Ge–Ge": 3.72}, "lowest_mixture_of_other_formulas": [{"formula": "CaMgGe", "space_group": "Pnma", "share_of_atoms": 0.333, "formation_energy_eV_per_atom": -0.661, "structure_is_from": "the Materials Project"}, {"formula": "CaPtAl4Ge2", "space_group": "R-3m", "share_of_atoms": 0.254, "formation_energy_eV_per_atom": -0.675, "structure_is_by_analogy": true}, {"formula": "Ca2Pt3Al9", "space_group": "Cmcm", "share_of_atoms": 0.222, "formation_energy_eV_per_atom": -0.869}, {"formula": "PtAl2", "space_group": "Fm-3m", "share_of_atoms": 0.095, "formation_energy_eV_per_atom": -0.966, "structure_is_from": "the Materials Project"}, {"formula": "CaGe", "space_group": "Cmcm", "share_of_atoms": 0.095, "formation_energy_eV_per_atom": -0.757, "structure_is_from": "the Materials Project"}], "energy_above_that_mixture_meV_per_atom": 34}, "notes_on_the_results": {"notes": ["The formation energy is relative to fcc Ca, hcp Mg, fcc Pt, fcc Al and diamond Ge.", "No moments survive from a start with parallel spins."]}, "run_times": {"relaxation_and_ground_state": ["The learned potential PET-MAD, first guess at the structure, which DFT may not use (9 atoms): 14 s on 4 vCPUs (AMD EPYC).", "r²SCAN single point, 4 runs (9 atoms): from 13 s (48 k-points, spin-polarised) to 25 s (480 k-points) on 4 vCPUs (AMD EPYC), summing to 74 s.", "r²SCAN relaxation (9 atoms, 224 k-points, 5 steps): 12 s on 16 vCPUs (AMD EPYC).", "r²SCAN single point with band energies (9 atoms, 288 k-points, bands at 219 k-points): 13 s on 16 vCPUs (AMD EPYC).", "r²SCAN single point with density of states (9 atoms, 147 k-points, 1,176-point k-mesh for the density of states): 9 s on 16 vCPUs (AMD EPYC).", "r²SCAN+SOC single point with density of states (9 atoms, 147 k-points, 1,176-point k-mesh for the density of states): 34 s on 16 vCPUs (AMD EPYC).", "Together these used 24 vCPU-minutes."]}}